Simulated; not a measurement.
{"property": "adsorption energy beyond DFT", "adsorbate": "NH3", "adsorbate_name": "ammonia", "adsorbate_formula": "H3N", "surface": "dried amorphous SiO₂, with strained, exposed Si and 1.4 free OH per nm²", "series": ["Adsorption of the hydrides of C, N, O and F on dried amorphous SiO₂, with strained, exposed Si and 1.4 free OH per nm², changing the element", "Adsorption of the hydrides of group 15 on dried amorphous SiO₂, with strained, exposed Si and 1.4 free OH per nm², changing the element", "Adsorption of ammonia and the methylamines on dried amorphous SiO₂, with strained, exposed Si and 1.4 free OH per nm², changing the number of methyl groups", "Adsorption of ammonia and the primary amines, RNH2, on dried amorphous SiO₂, with strained, exposed Si and 1.4 free OH per nm², changing the group R", "Adsorption of NHx on dried amorphous SiO₂, with strained, exposed Si and 1.4 free OH per nm², changing the number of H", "Adsorption of NH3 on amorphous SiO₂, changing how the surface is ended"], "definition": "The energy of the slab with one adsorbate, less those of the relaxed clean slab and the free adsorbate, so that a negative one means binding. It has no zero-point, thermal or spin–orbit term.", "slab": "The slab was cut from a glass that the learned potential PET-MAD-S 1.6 quenched from the melt, and that r²SCAN+rVV10 relaxed to zero stress. Its lower part is held, and the cut bonds there are capped with H or OH. That potential chose which silanols to condense, and annealed the top, and r²SCAN+rVV10 then chose among several forms. Its cell has 58 O, 29 Si and 8 H, and one adsorbate on one side, which is 0.69 per nm².", "structures": "A value beyond DFT is from single points on r²SCAN+rVV10's lattice and structures, and not at its own minimum. The structure with the adsorbate is the lowest found in which it stays whole, from poses that learned potentials proposed. Its N is bonded to 1 Si of the surface.", "methods": {"RPA": "Exact exchange and the RPA's correlation on PBEsol's orbitals, with PAW, cutoffs of 570 eV for the orbitals and 200 eV for the response, and the DFT code's own corrections for that cutoff and for the mesh. It takes the whole slab, without spin, in a cell 22 Å high, with the Γ point, and the free adsorbate in a box. rSE adds renormalised single excitations.", "CCSD(T)-corrected": "The slab's value in RPA+rSE, plus CCSD(T)'s less RPA+rSE's on the slab's atoms that lie round the adsorbate, which are cut alike from the clean slab. With H on their 12 cut bonds they make the cluster H12O12Si8. CCSD(T) is MP2, extrapolated from triple- and quadruple-zeta sets with half of the counterpoise correction, plus its difference from MP2 in the smaller set, with frozen cores, frozen natural orbitals and a tolerance of 1 meV. The sets are correlation-consistent, with diffuse functions on N and O. The cluster's RPA is extrapolated like its MP2, and its functionals take the larger set.", "the functionals": "Plane-wave PAW DFT, with a dipole correction and Gaussian smearing of 0.01 eV, extrapolated to none. r²SCAN+rVV10 relaxed the slabs at a cutoff of 570 eV with the Γ point. rev-vdW-DF2, RPBE-D3, HSE06-D3 and ωB97M-V are self-consistent single points on those structures, at 510 eV (570 for ωB97M-V). D3 is the dftd3 library's, with zero damping for RPBE and Becke–Johnson damping for HSE06. The free adsorbate is in a box, at Γ. The DFT code's cutoffs are the middle of a smooth edge, and its single points have its search for lower electronic states. The slab's runs have no spin, and that with the adsorbate was tested for a magnetic state."}, "known_errors": {"beyond DFT": "Against 14 measured energies of small molecules on hydroxylated silica, CCSD(T)-corrected erred by 0.43 eV (79%) on average, nearly all by binding too strongly, which missed our marks; r²SCAN+rVV10 erred by 0.51 eV (95%) in the same cases. All but one set a powder against the best site of one patch of glass, which is a hollow or a strained Si. In tests of convergence alone, a finer mesh or a higher response cutoff moved the RPA by 0.01 eV (1%) on average. A larger cluster moved the corrected value by 0.01 eV (1%). It also keeps the difference between RPA+rSE in plane waves and in Gaussians, which was 0.02 eV (2%) on average and 0.09 eV at most.", "the functionals": "Against 14 measured energies of small molecules on hydroxylated silica, r²SCAN+rVV10 failed our check. It missed them by 0.51 eV on average (95% of their mean), mostly binding too strongly, and changes between like cases by 0.30 eV (326%). The other methods' errors in the energies were 83% in rev-vdW-DF2, 78% in RPBE-D3, 101% in HSE06-D3 and 93% in ωB97M-V. All but one of those cases set a powder against the best site of a small patch of glass, which has deep hollows and strained Si. They leave out additions across a Si–O bond, by a rule made after the first results. On quartz, the one crystal, r²SCAN+rVV10's error was 5%. In 76 adsorptions of molecules on silicon and, less often, its oxide and nitride, mostly weak ones, the mean differences from our values corrected to CCSD(T) were 8% (0.05 eV) for r²SCAN+rVV10, 10% for rev-vdW-DF2, 12% for ωB97M-V, 15% for RPBE-D3 and 17% for HSE06-D3. In 70 random cases, two searches that were at least as thorough as this one differed by over 0.05 eV in five (by up to 1.2 eV, or about 50%), and in a sixth only one of them found a minimum with the molecule whole. So a lower structure is missed in a few per cent or more. In 25 cases, 1.3 to 2 times the area moved the energy by 0.02 eV on average (1%), and 0.19 at most. In 27 cases on nine crystalline faces, a slab half as thick again moved it by 0.01 eV on average (1%) and 0.08 at most, but on rutile TiO₂(110) the thickness moved it by up to 0.3 eV (12%). "}, "notes": ["This is one patch of 1.5 nm² of one glass, whose sites differ from each other and from other patches'. It has strained small rings, and hollows about 5 Å deep. Its two silanols are a vicinal pair, with no hydrogen bond. One top Si is strongly flattened, and may be unusually reactive.", "The energies here count from a higher, metastable form."], "by_how_much_each_binds_more_than_that_CCSD(T)_value_percent": {"RPA+rSE": 0, "RPA": -5, "r²SCAN+rVV10": 2, "rev-vdW-DF2": -5, "RPBE-D3": -12, "HSE06-D3": -1, "ωB97M-V": -1}, "parts_of_RPA+rSE_eV": {"without_correlation": -1.02, "RPA_correlation": -0.46, "single_excitations": -0.07}, "the_cluster": {"adsorption_energy_on_it_alone_eV": {"r²SCAN+rVV10": -1.26, "ωB97M-V": -1.2, "Hartree–Fock": -0.82, "MP2": -1.25, "RPA": -1.14, "RPA+rSE": -1.21, "CCSD(T)": -1.22}, "the_slab's_CCSD(T)_value_with_r²SCAN+rVV10_in_place_of_RPA+rSE_eV": -1.54, "whole_counterpoise_correction_of_extrapolated_MP2_eV": 0.012, "largest_T1_diagnostic": 0.013, "structure": {"about": "In Å, with z along the outward normal. The cluster's last 12 H are its caps.", "adsorbate": ["N 0.00 0.00 0.00", "H -0.59 0.46 0.69", "H 0.16 -0.97 0.24", "H 0.90 0.48 -0.01"], "cluster": ["Si -2.87 -0.78 -4.40", "O -0.97 2.85 -4.37", "Si 0.31 1.86 -4.07", "Si -2.46 2.19 -4.32", "O -2.10 0.62 -4.10", "O 2.40 -0.53 -3.62", "Si 1.37 -1.71 -3.20", "O -4.14 -0.60 -3.41", "O -3.21 2.78 -3.05", "O 2.33 -2.91 -2.63", "O 0.25 1.12 -2.66", "O 0.21 -1.24 -2.16", "Si -3.88 -0.31 -1.78", "Si -0.77 0.14 -1.73", "Si -2.83 2.41 -1.51", "Si 3.27 -3.84 -1.70", "O -4.02 1.25 -1.23", "O -1.49 1.62 -1.18", "O 2.13 -4.61 -0.74", "O -2.28 -0.69 -1.58", "H -3.10 -0.94 -5.86", "H -1.99 -1.91 -4.04", "H 0.24 0.80 -5.11", "H 1.55 2.68 -4.21", "H -3.41 2.24 -5.46", "H 3.30 -0.26 -3.80", "H 0.73 -2.27 -4.42", "H -4.99 -1.15 -1.26", "H -2.59 3.77 -0.95", "H 4.38 -2.96 -1.27", "H 3.94 -5.02 -2.29", "H 1.71 -5.44 -0.98"]}}, "run_times": ["r²SCAN+rVV10 and ωB97M-V on capped clusters or the free adsorbate, in a quadruple-zeta basis, in the DFT code (36 atoms): 17 s on one H200.", "r²SCAN+rVV10 and ωB97M-V on capped clusters or the free adsorbate, in a quadruple-zeta basis, in the DFT code (4 atoms): 3 s on 16 vCPUs (AMD EPYC).", "MP2 on capped clusters or the adsorbate, in triple- and quadruple-zeta bases, in the DFT code (36 atoms): 135 s on one H200.", "MP2 on capped clusters or the adsorbate, in triple- and quadruple-zeta bases, in the DFT code (4 atoms): 3 s on 16 vCPUs (AMD EPYC).", "the RPA on PBEsol's orbitals, for capped clusters or the adsorbate, in triple- and quadruple-zeta bases, in the DFT code (36 atoms): 104 s on one H200.", "the RPA on PBEsol's orbitals, for capped clusters or the adsorbate, in triple- and quadruple-zeta bases, in the DFT code (4 atoms): 3 s on 16 vCPUs (AMD EPYC).", "CCSD(T) on capped clusters or the free adsorbate, in a triple-zeta basis, in the DFT code (36 atoms): 33 s on one H200.", "CCSD(T) on capped clusters or the free adsorbate, in a triple-zeta basis, in the DFT code (4 atoms): 3 s on 16 vCPUs (AMD EPYC).", "the RPA on PBEsol's orbitals, in the DFT code (99 atoms): 73 s on one H200.", "the RPA on PBEsol's orbitals, in the DFT code (95 atoms): 72 s on one H100.", "the RPA on PBEsol's orbitals, for the free adsorbate, in the DFT code (4 atoms): 13 s on one H100."]}